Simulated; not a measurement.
{"formula": "Ag5Sb", "space_group": "C2/m", "property": "Bader charges", "method": {"name": "r²SCAN, with Bader's analysis of the density", "program": "our DFT code", "known_error": "In our tests on over 100 crystals, our DFT code's and VASP's mean charges of an element differed by 0.01 e in the median, and by about 0.3 e at most, in perchlorates, where our DFT code's match a calculation with all the electrons."}, "notes": ["A Bader charge is not an oxidation state: in a salt it's usually smaller, and in an alloy it also counts how the atoms share the space.", "Our own script averages the atoms' charges, and gives any maximum of the density on a bond between two like atoms of a non-metal or metalloid to those atoms.", "Electrons between the atoms, as in an electride, count as an atom's unless the density has a maximum there.", "The values leave out spin–orbit coupling."], "caution": "The crystal's structure or ground state is in some doubt; see the notes after the results.", "values": {"mean_charges_e": {"Ag": 0.0, "Sb": 0.02}, "mean_basin_volumes_Å3": {"Ag": 17.9, "Sb": 22.5}}, "structure": {"cell": {"a": 5.099, "b": 9.17, "c": 5.037, "beta": 107.65}, "sites": [["Ag", "2a", 0, 0, 0], ["Ag", "4g", 0, 0.3263, 0], ["Ag", "4h", 0, 0.167, 0.5], ["Sb", "2d", 0, 0.5, 0.5]], "relaxed_in": "r²SCAN", "starting_structure": "a calculated one from the Alexandria database"}, "ground_state": {"method": "r²SCAN", "program": "our DFT code", "energy_above_hull_meV_per_atom": 58, "magnetic_order": "none"}, "notes_on_the_results": {"notes": ["The remaining notes are on the crystal's structure and ground state.", "Another structure of this formula, one from Alexandria in space group Cmmm, lies 19 meV per atom below the crystal."]}, "run_times": {"this_property": ["Our DFT code, r²SCAN single point with Bader charges (6 atoms, 864 k-points): 62 s on 4 vCPUs (Intel Xeon)."]}}